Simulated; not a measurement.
{"formula": "C28H22Ag2Cl2O8", "space_group": "P-1", "property": "Bader charges", "method": {"name": "r²SCAN+rVV10, with Bader's analysis of the density", "program": "our DFT code", "known_error": "In our tests on over 100 crystals, our DFT code's and VASP's mean charges of an element differed by 0.01 e in the median, and by about 0.3 e at most, in perchlorates, where our DFT code's match a calculation with all the electrons."}, "notes": ["Sites are numbered by element in the order of the structure's list, and are given only where an element's atoms differ by 0.05 e or more.", "A Bader charge is not an oxidation state: in a salt it's usually smaller, and in an alloy it also counts how the atoms share the space.", "Our own script averages the atoms' charges, and gives any maximum of the density on a bond between two like atoms of a non-metal or metalloid to those atoms.", "The remaining notes are on the crystal's structure and ground state.", "r²SCAN+rVV10 puts Cu's and Ag's filled d levels too high, so such a compound's gap is typically 0.6 to 1.1 eV too narrow, and can close."], "values": {"mean_charges_e": {"Ag": 0.68, "H": 0.08, "C": -0.05, "O": -1.04, "Cl": 3.26}, "charges_of_unlike_sites_e": {"H1": 0.08, "H2": 0.1, "H3": 0.07, "H4": 0.08, "H5": 0.11, "H6": 0.09, "H7": 0.07, "H8": 0.05, "H9": 0.06, "H10": 0.08, "H11": 0.07, "C1": -0.1, "C2": -0.02, "C3": -0.1, "C4": -0.02, "C5": -0.02, "C6": -0.04, "C7": -0.08, "C8": -0.1, "C9": -0.04, "C10": -0.04, "C11": -0.01, "C12": -0.01, "C13": -0.04, "C14": -0.02, "O1": -1.01, "O2": -1.05, "O3": -1.03, "O4": -1.06}, "mean_basin_volumes_Å3": {"Ag": 19.1, "H": 6.2, "C": 10.5, "O": 16.4, "Cl": 5.4}}, "structure": {"cell": {"a": 7.929, "b": 8.729, "c": 10.233, "alpha": 108.53, "beta": 94.05, "gamma": 110.65}, "sites": [["Ag", "2i", 0.0858, 0.2518, 0.1389], ["H", "2i", 0.1018, 0.248, 0.5115], ["H", "2i", 0.0919, 0.5327, 0.7595], ["H", "2i", 0.1591, 0.4792, 0.407], ["H", "2i", 0.208, 0.9876, 0.5464], ["H", "2i", 0.2435, 0.5427, 0.0491], ["H", "2i", 0.3497, 0.3015, 0.9766], ["H", "2i", 0.3394, 0.7546, 0.296], ["H", "2i", 0.3596, 0.5269, 0.5984], ["H", "2i", 0.3528, 0.0643, 0.9604], ["H", "2i", 0.4582, 1.0012, 0.7159], ["H", "2i", 0.4521, 0.277, 0.5298], ["C", "2i", 0.0275, 0.3675, 0.3743], ["C", "2i", 0.0062, 0.7589, 0.5637], ["C", "2i", 0.1143, 0.6391, 0.7206], ["C", "2i", 0.1808, 0.8909, 0.5959], ["C", "2i", 0.2903, 0.7751, 0.7551], ["C", "2i", 0.3212, 0.8991, 0.6911], ["C", "2i", 0.3251, 0.5238, 0.1276], ["C", "2i", 0.382, 0.3837, 0.0872], ["C", "2i", 0.3846, 0.647, 0.2658], ["C", "2i", 0.4465, 0.5128, 0.6763], ["C", "2i", 0.4429, 0.7848, 0.854], ["C", "2i", 0.4722, 0.0717, 0.0248], ["C", "2i", 0.4999, 0.3717, 0.6374], ["C", "2i", 0.4973, 0.3618, 0.186], ["O", "2i", -0.0289, 0.9566, 0.1244], ["O", "2i", 0.0682, 0.2391, 0.7536], ["O", "2i", 0.1243, 0.7633, 0.0792], ["O", "2i", 0.2187, 1.0032, 0.2984], ["Cl", "2i", 0.0635, 0.8705, 0.1901]], "relaxed_in": "r²SCAN+rVV10", "starting_structure": "a measured one from the Crystallography Open Database"}, "ground_state": {"method": "r²SCAN+rVV10", "program": "our DFT code", "energy_above_hull_meV_per_atom": 490, "magnetic_order": "none"}, "notes_on_the_results": {"notes": ["The remaining notes are on the crystal's structure and ground state.", "Its volume ends 6% smaller than in the measured structure from which it began. The calculation leaves out thermal and zero-point expansion."]}, "run_times": {"this_property": ["Our DFT code, r²SCAN+rVV10 single point with Bader charges (62 atoms, 72 k-points): 40 s on 16 vCPUs (AMD EPYC)."]}}